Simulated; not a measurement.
{"formula": "Mg2Rh3Sn", "space_group": "Cmmm", "property": "orbital make-up of the electronic states", "method": {"name": "r²SCAN, with Löwdin's projections of the states", "program": "our DFT code", "known_error": "In our tests on 61 crystals, our DFT code and VASP agreed within 0.05 eV on a centre and 1 point on a share nine times in ten, but another choice of orbitals often changes a share by 10 to 60% of itself, and typically moves a centre by 0.1 eV, or by 0.3 for an early metal's d and 0.7 for a metal's p."}, "notes": ["Our DFT code projects the states on free atoms' orbitals, made orthogonal by Löwdin's method, and our own script averages over energy, so counts and shares are approximate.", "A shell's centre is the mean energy of the middle 80% of its filled states, over all its element's atoms, and its marks are the means around their 10% and 90% points. Its count includes its share of the bonds, so a formally empty shell has one too.", "Energies are from the Fermi level, and states are counted down to −12 eV, or −17 for Sn 5s and Sn 5p. A shell may have gaps between its marks, so its centre is a mean and needn't be a level. Weight in a distant band can pull a mark far out, and the centre too.", "Densities of states are of both spins, and are converged to about 5%, except beside narrow peaks and in dips. Those at the Fermi level are averaged over about 0.1 eV, so beside a steep edge they take in its tail.", "The rest of the states lies in shells that aren't named, such as most elements' outer s, or in no orbital, as between the atoms. Most metals' empty p shells aren't projected on, so their neighbours' counts and shares take in part of that weight.", "These states are calculated without spin–orbit coupling, which would split Sn 5p."], "values": {"filled_shells": {"Rh 4d": {"electrons_per_atom": 8.7, "centre_eV": -2.25, "lower_mark_eV": -4.1, "upper_mark_eV": -1.0}, "Sn 5s": {"electrons_per_atom": 1.3, "centre_eV": -8.56, "lower_mark_eV": -10.2, "upper_mark_eV": -4.2}, "Sn 5p": {"electrons_per_atom": 2.8, "centre_eV": -4.12, "lower_mark_eV": -6.6, "upper_mark_eV": -1.2}}, "states_at_the_fermi_level_per_eV_per_atom": 0.26, "mean_states_per_eV_per_atom_in_ranges_from_the_fermi_level": {"−1.5 to 0 eV": 0.94, "−0.3 to 0 eV": 0.29, "0 to 0.3 eV": 0.2, "0 to 1.5 eV": 0.34}, "shares_at_the_fermi_level_percent": {"Rh 4d": 70, "Sn 5p": 9, "Sn 5s": 2, "the rest": 19}, "states_at_the_fermi_level_per_eV_per_atom_of_its_element": {"Rh 4d": 0.36, "Sn 5s": 0.024, "Sn 5p": 0.14}}, "structure": {"cell": {"a": 4.41, "b": 13.213, "c": 3.153}, "sites": [["Mg", "4i", 0, 0.3297, 0], ["Rh", "2c", 0.5, 0, 0.5], ["Rh", "4j", 0, 0.164, 0.5], ["Sn", "2a", 0, 0, 0]], "relaxed_in": "r²SCAN", "starting_structure": "a calculated one from the Alexandria database"}, "ground_state": {"method": "r²SCAN", "program": "our DFT code", "energy_above_hull_meV_per_atom": 40, "magnetic_order": "none"}, "notes_on_the_results": {"notes": ["Within 1.5 eV of the Fermi level the density of states, per eV and atom and averaged over about 0.1 eV, is highest (2.35) at the lower end of that range. Within 1.5 eV of the Fermi level it is lowest (0.17) at +0.25 eV.", "The remaining notes are on the crystal's structure and ground state.", "The crystal lies 40 meV per atom above another structure of this formula, one from OQMD in space group P-3m1."]}, "run_times": {"this_property": ["Our DFT code, r²SCAN single point with density of states (6 atoms, 891 k-points, 5,376-point k-mesh for the density of states): 26 s on 16 vCPUs (Intel Xeon)."]}}